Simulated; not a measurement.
{"formula": "Zr2TiPt", "space_group": "P4/mmm", "property": "electric field gradients and quadrupole couplings", "method": {"name": "r²SCAN", "program": "dft", "known_error": "These runs use the DFT code's usual PAW data, as the ground state did."}, "notes": ["The gradients are for atoms at rest. Vzz is the tensor's principal value of largest size. A coupling is the size of eQVzz/h, for the isotope's tabulated quadrupole moment Q (Stone, IAEA, INDC(NDS)-0833, 2021).", "Spin–orbit coupling is left out, which can move the gradients at and beside Pt. In our tests it moved some heavy elements' by next to nothing, and Bi's in Bi₂Se₃ by over half.", "We haven't compared a gradient at Pt with measurement, so the known error doesn't cover it.", "The gradients are those of the magnetic state, whose order, uneven filling of the orbitals or slight distortion can give a site a gradient or an asymmetry that the structure's symmetry forbids. Where it makes a site's atoms differ, the largest is given. An NQR line leaves out the hyperfine field of that order, which would split it.", "The remaining notes are on the crystal's structure and ground state.", "r²SCAN can give a metal moments that are too large, or that the real one lacks, and can choose the wrong order."], "caution": "Some of these results are doubtful; see the notes after them.", "structure": {"cell": {"a": 3.411, "c": 6.657}, "sites": [["Zr", "2g", 0, 0, 0.2579], ["Ti", "1c", 0.5, 0.5, 0], ["Pt", "1d", 0.5, 0.5, 0.5]], "relaxed_in": "r²SCAN", "starting_structure": "a calculated one from the Alexandria database"}, "values": {"sites": {"Zr": {"Vzz_1e21_V_per_m2": 1.25, "asymmetry": 0.0, "isotope": "91Zr", "quadrupole_coupling_size_MHz": 5.34, "highest_NQR_line_MHz": 1.6}, "Ti": {"Vzz_1e21_V_per_m2": 4.02, "asymmetry": 0.0, "isotope": "49Ti", "quadrupole_coupling_size_MHz": 24.0, "highest_NQR_line_MHz": 5.15}, "Pt": {"Vzz_1e21_V_per_m2": -30.8, "asymmetry": 0.0, "Vzz_axis": "along c"}}}, "ground_state": {"method": "r²SCAN", "program": "dft", "energy_above_hull_meV_per_atom": 83, "magnetic_order": "antiferromagnetic"}, "notes_on_the_results": {"notes": ["By Löwdin's projections in the DFT code, Pt's d orbitals hold 8.94 electrons, and dxy + dx²−y² − (dxz + dyz)/2 − dz² is +0.05, with z along the axis of Vzz. These counts move charge from anions to cations, so they compare only between sites with like neighbours, and to about 0.03 electron. A positive imbalance makes Vzz more positive, but uneven p orbitals, which aren't counted, often outweigh it.", "The gradient at Pt is what is left of large parts that cancel.", "At Zr and Ti, a coarser mesh of k-points may change the gradient by up to a quarter, or by 0.04 × 10²¹ V/m² where it is small."]}, "run_times": {"this_property": ["r²SCAN single point with electric field gradients (8 atoms, 2,592 k-points, spin-polarised): 42 s on 16 vCPUs (Intel Xeon).", "r²SCAN single point with electric field gradients on a coarser k-mesh as a check (8 atoms, 1,210 k-points, spin-polarised): 3.5 min on 4 vCPUs (Intel Xeon).", "r²SCAN single point (8 atoms, 1,568 k-points, spin-polarised): 32 s on 16 vCPUs (Intel Xeon).", "Together these used 34 vCPU-minutes."]}}